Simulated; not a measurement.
{"formula": "V6MnGa", "space_group": "Pm-3", "property": "magnetocrystalline anisotropy and orbital moments", "method": {"name": "r²SCAN with spin–orbit coupling, by second variation with a local stand-in for r²SCAN's exchange–correlation kernel in the spins' response", "program": "dft", "known_error": "We haven't tested its orbital moments against measurements."}, "notes": ["Orbital moments are means over a site's atoms, within atomic spheres, in second variation, and positive where parallel to the atom's spin.", "The finest k-mesh has 432 points, with 69 empty bands and a smearing of 0.1 eV.", "The remaining notes are on the crystal's structure and ground state.", "r²SCAN can give a metal moments that are too large, or that the real one lacks, and can choose the wrong order."], "values": {"anisotropy_constant_MJ_per_m3": null, "orbital_moments_μB": {"spins along a": {"V": -0.007}}}, "structure": {"cell": {"a": 4.725}, "sites": [["V", "6f", 0.2433, 0, 0.5], ["Mn", "1a", 0, 0, 0], ["Ga", "1b", 0.5, 0.5, 0.5]], "relaxed_in": "r²SCAN", "starting_structure": "a calculated one from the Open Quantum Materials Database"}, "ground_state": {"method": "r²SCAN", "program": "dft", "energy_above_hull_meV_per_atom": 27, "magnetic_order": "ferrimagnetic"}, "notes_on_the_results": {"notes": ["Spin–orbit coupling is added to the collinear state by second variation. In r²SCAN the spin moments within atomic spheres are V 0.34, Mn −2.53 μB.", "The crystal and its order are cubic, so to second order in the coupling no direction is favoured. The fourth-order constant that is left isn't calculated. In a metal it is usually some hundredths of a MJ/m³, but can be much more where an atom has a large orbital moment."]}, "run_times": {"this_property": ["r²SCAN single point with force-theorem magnetic anisotropy (8 atoms, 432 k-points, spin-polarised): 42 s on 4 vCPUs (AMD EPYC)."]}}